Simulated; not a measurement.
{"formula": "La4IrPtAu2", "space_group": "P2/m", "property": "surface energy and work function", "of": {"face": "(1 0 -1)", "terminations": ["La, with PtAu at 0.14 Å beneath it as cut", "La2IrAu, with La at 2.90 Å beneath it as cut"]}, "method": {"name": "r²SCAN on a slab", "program": "dft", "known_error": "In our r²SCAN tests, work functions were 0.2 eV too low on average and up to 0.7 (37 faces of 16 crystals), and five elements' mean surface energies within 21% of measurement; compounds' are untested."}, "notes": ["The surface stress is rough: in our test on one face of a metal, it went from 0.8 to 1.9 N/m with the mesh and the thickness.", "The cut breaks 5.4 La–Au (3.13 to 3.19 Å), 2.7 La–Ir (2.90 Å) and 2.7 La–Pt (2.98 Å) bonds per nm², for the two new faces together.", "The slab's two sides differ, so its energy and stress are their means, and any pair of numbers is in the order of the terminations.", "The slab is bare and stoichiometric. A learned potential (PET-OMat) chose its cut and starting positions, from which r²SCAN relaxed it, with its middle held. A reconstruction may have been missed, and no other thickness was tried.", "The values leave out spin–orbit coupling."], "structure": {"cell": {"a": 7.391, "b": 4.272, "c": 7.576, "beta": 109}, "sites": [["La", "2m", 0.2508, 0, 0.7741], ["La", "2n", 0.2348, 0.5, 0.2235], ["Ir", "1a", 0, 0, 0], ["Pt", "1e", 0.5, 0.5, 0], ["Au", "1f", 0, 0.5, 0.5], ["Au", "1g", 0.5, 0, 0.5]], "relaxed_in": "r²SCAN", "starting_structure": "a calculated one from the Alexandria database", "slab": {"atoms": 24, "thickness_A": 18.3, "surface_cell": {"a": 4.27, "b": 8.69, "gamma": 90.0}}}, "values": {"mean_surface_energy_J_per_m2": 0.7, "work_function_eV": [3.15, 3.01], "mean_tensile_surface_stress_averaged_over_directions_N_per_m": 0.8, "outer_atoms_move_out_from_slab_middle_A": [{"La": -0.22}, {"La": -0.07, "Au": -0.01, "Ir": -0.12}]}, "ground_state": {"method": "r²SCAN", "program": "dft", "energy_above_hull_meV_per_atom": 32, "magnetic_order": "none"}, "run_times": {"this_property": ["The learned potential PET-OMat, first guess at the structure, which DFT may not use (8 atoms): 13 s on 4 vCPUs (AMD EPYC).", "The learned potential PET-OMat, screening and relaxations of candidate slabs, 3 runs (at most 112 atoms): from 31 s (1 face) to 2.4 min (13 faces) on 16 vCPUs, summing to 3.6 min.", "r²SCAN relaxation in a fixed cell, 5 runs (cell with vacuum): from 46 s (16 atoms, 45 k-points, 4 steps) to 1.9 min (24 atoms, 45 k-points, 4 steps) on 16 vCPUs (Intel Xeon), summing to 7.4 min.", "r²SCAN single point, 9 runs: from 16 s (8 atoms, 1,001 k-points) to 2.0 min (24 atoms, 91 k-points, cell with vacuum) on 16 vCPUs, summing to 7.7 min.", "Together these used 5.0 vCPU-hours.", "These runs were for 5 cuts of its faces together."]}}